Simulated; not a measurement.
{"formula": "Y4GeO8", "space_group": "Pnma", "property": "doping limits", "method": {"name": "r²SCAN supercells of the charged native defects, at one k-point, corrected for their size, and set against HSE06's band edges", "program": "VASP 6.6.1, with our DFT code for the band edges and the permittivity, and pydefect 0.10.1 for the correction", "known_error": "Where two crystals' limits differed by 0.75 eV or more, the one with the lower value had reached the higher measured carrier density in 26 of 26 p-type pairs, mostly against three oxides, and 36 of 47 n-type ones, and in wide gaps the limits can be too hopeful by 0.7 eV or more."}, "notes": ["The limits are from vacancies of Y, Ge and O; the vacancy of a whole GeO₄ ion; interstitial Y, Ge and O; the antisites O on Y, O on Ge, Y on O, Ge on O, Ge on Y and Y on Ge. Of the sites of O, only three were calculated. Net charges are in brackets, with any spin. With its electrons paired, each is taken at its usual charges, or, if it has none, at growing charges of both signs, up to one that is too great for it, and beyond 4 only as far as its ions' full charges lead. Unpaired electrons are tried where one of those states has a level for them. A listed state needn't be the defect's stable one anywhere in the gap, and at a high charge may include carriers that the host traps beside it. No molecular ion was calculated as an interstitial. The supercell has 104 atoms, and its images lie 8.9 Å apart. There, at one mean-value k-point, away from Γ, VASP relaxed 144 defect structures with PBEsol, and then, with r²SCAN, each defect's best at each charge that it held. A relaxation stops, often at its first step in the second functional, once it is predicted to gain under 4 meV more in the first or 8 meV in the second, and that gain is counted. One that runs out of steps may have up to 50 meV left. The size correction (after Kumagai and Oba) uses a static permittivity of 11.3 to 15.3 by axis.", "A limit is the Fermi level at which the first of these native defects costs nothing, and says nothing of whether a dopant dissolves or is shallow.", "Aligned by the mean electrostatic potential, HSE06's valence-band top lies 0.72 eV below r²SCAN's, and its conduction-band bottom 0.29 eV above r²SCAN's, whose gap is 3.99 eV with the supercell's settings. HSE06 can make a gap this wide too narrow, and both limits too hopeful. In our tests the limits were up to 0.7 eV too hopeful in main-group oxides and nitrides, and the gaps fell shortest in salts, while those of titanates and a tantalate were about right. The chemical potentials are bounded by the crystal's competing phases, calculated in our DFT code with r²SCAN at 0 K, and by O₂ at 1000 K and 1 bar, with free energies from CODATA and the NIST-JANAF tables. Any lower form of its own formula is ignored.", "The remaining notes are on the crystal's structure and ground state.", "The gap in r²SCAN is typically 20 to 30% too narrow, by our tests."], "values": {"host_band_gap_eV": 5.0, "p_type_limit_above_valence_band_eV": null, "n_type_limit_below_conduction_band_eV": null, "growth_for_these_limits": "the best for each doping"}, "structure": {"cell": {"a": 18.201, "b": 7.098, "c": 5.438}, "sites": [["Y", "4c", 0.0202, 0.25, 0.0251], ["Y", "4c", 0.2157, 0.25, 0.0289], ["Y", "8d", 0.0975, 0.0067, 0.531], ["Ge", "4c", 0.3205, 0.25, 0.491], ["O", "4c", 0.1215, 0.25, 0.2767], ["O", "4c", 0.1214, 0.25, 0.7764], ["O", "4c", 0.3356, 0.25, 0.8132], ["O", "4c", 0.4016, 0.25, 0.3114], ["O", "8d", 0.0095, 0.5258, 0.2575], ["O", "8d", 0.2261, 0.5557, 0.8645]], "relaxed_in": "r²SCAN", "starting_structure": "a guess, made by putting other elements into another crystal's structure, and relaxing or resizing it with learned potentials"}, "ground_state": {"method": "r²SCAN", "program": "our DFT code", "energy_above_hull_meV_per_atom": 0, "magnetic_order": "none"}, "notes_on_the_results": {"notes": ["p-type limit: not settled, since the atoms didn't settle around Ge on O (6+), which might pin first. The structures that did settle put it at 0.66 eV or more, counted from the valence-band top into the gap. With the Fermi level at that value, the O vacancy (2+) costs nothing. This is with chemical potentials, counted from the elements at 0 K, of −8.03 eV for Y, −3.88 eV for Ge and −1.10 eV for O, in equilibrium with O₂ gas at 1000 K and 1 bar and solid Y₂O₃ from the Materials Project.", "In that growth, with the Fermi level at the valence-band top, the formation energies, in the order in which the donors would pin it, are −1.31 eV for the O vacancy (2+), −2.40 eV for interstitial Ge (4+), −1.34 eV for Y on O (5+), −0.20 eV for Ge on Y (+), −0.55 eV for interstitial Y (4+, spin 1/2), −0.21 eV for interstitial Y (3+), −0.23 eV for the GeO₄ vacancy (4+), 0.13 eV for interstitial Ge (3+, spin 1/2), 0.53 eV for Y on O (4+, spin 1/2), 1.08 eV for Ge on O (4+), 1.88 eV for the GeO₄ vacancy (3+, spin 1/2), 2.50 eV for Ge on O (3+, spin 1/2), 2.62 eV for O on Y (3+, spin 1), 2.22 eV for interstitial Ge (2+), 4.12 eV for Y on O (3+), 1.87 eV for the O vacancy (+, spin 1/2), 4.74 eV for Ge on O (2+), 6.94 eV for Y on O (2+, spin 1/2), 4.86 eV for O on Y (+, spin 1), 5.23 eV for interstitial Ge (+, spin 1/2), 5.53 eV for O on Ge (+, spin 1/2), 7.55 eV for Ge on O (+, spin 1/2) and 10.11 eV for Y on O (+). For O on Y (2+) and a lower form of Ge on O (4+) there is only a rough estimate from PBEsol, by which each would pin the Fermi level later. Around the O vacancy (2+), its 4 nearest Y (at first 2.20 to 2.29 Å away) move about 0.2 Å outwards.", "n-type limit: not settled, since a calculation gave no energy for interstitial O (2−), which might pin first. The structures that did settle put it at 0.96 eV or more, counted from the conduction-band bottom into the gap. With the Fermi level at that value, the Ge vacancy (4−) costs nothing. This is with chemical potentials, counted from the elements at 0 K, of −5.12 eV for Y, 0.00 eV for Ge and −3.04 eV for O, in equilibrium with elemental Ge and solid Y₂O₃ from the Materials Project.", "In that growth, with the Fermi level at the conduction-band bottom, the formation energies, in the order in which the acceptors would pin it, are −3.83 eV for the Ge vacancy (4−), −4.65 eV for O on Ge (6−), −2.12 eV for the Y vacancy (3−), −2.87 eV for O on Y (5−), −2.70 eV for O on Ge (5−, spin 1/2), −1.20 eV for the Ge vacancy (3−, spin 1/2), −0.40 eV for Y on Ge (−), −0.16 eV for Ge on Y (−), −0.59 eV for O on Ge (4−), −0.52 eV for Ge on O (5−, spin 1/2), −0.27 eV for O on Y (4−, spin 1/2), −0.17 eV for Ge on O (4−), 1.11 eV for O on Y (3−), 1.71 eV for O on Ge (3−, spin 1/2), 2.55 eV for Y on O (4−, spin 1/2), 1.40 eV for the Y vacancy (2−, spin 1/2), 2.92 eV for Y on O (3−), 3.49 eV for Ge on O (2−), 4.16 eV for O on Y (2−, spin 1/2), 4.90 eV for O on Ge (2−), 5.07 eV for Ge on O (−, spin 1/2), 5.35 eV for Y on O (−), 6.95 eV for O on Y (−) and 8.03 eV for O on Ge (−, spin 1/2). Around the Ge vacancy (4−), its 4 nearest O (at first 1.77 Å away) move by 0.3 to 0.7 Å outwards.", "O on Ge (2+) is left out, since it doesn't hold that charge here, and takes electrons from the valence band or from distant atoms. O on Ge (7−), Y on O (2−) and Ge on O (3−) are left out, since each doesn't hold that charge here, and gives electrons to the conduction band or to distant atoms. Whether a defect holds a charge was tested only in PBEsol or r²SCAN, so a state that is left out might be held with the Fermi level between r²SCAN's band edge and HSE06's. One of the runs for each of O on Y (3+, spin 1), Ge on O (4+), O on Y (3−) and O on Y (5−) gave no usable energy, so a cheaper form may have been missed."]}, "run_times": {"this_property": ["Our DFT code, r²SCAN single point (52 atoms, 16 k-points): 28 s on 4 vCPUs (Intel Xeon).", "Our DFT code, HSE06 single point with band energies (52 atoms, 12 k-points, bands at 1 k-point): 2.0 min on 32 vCPUs (AMD EPYC).", "Our DFT code, r²SCAN single point with band energies (52 atoms, 24 k-points, bands at 4 k-points): 14 s on 16 vCPUs (AMD EPYC).", "Our DFT code, r²SCAN DFPT Γ-point phonons, permittivity and Born charges with their ground state (52 atoms, 16 k-points, further k-points of its own for the field's response): 5.3 min on 16 vCPUs (Intel Xeon).", "pydefect, finite-size charge corrections, 187 runs: 2 to 4 s each on 4 vCPUs, summing to 8.7 min.", "Our DFT code, r²SCAN DFPT permittivity and Born charges with their ground state (52 atoms, 16 k-points, further k-points of its own for the field's response): 83 s on 16 vCPUs (AMD EPYC).", "Our DFT code, RPA@r²SCAN dielectric matrix at one q-point with its ground state (52 atoms, 2 k-points, 2,931 empty bands, 100 eV screening cutoff): 5.6 min on 16 vCPUs (Intel Xeon).", "Our DFT code, DD-RSH-CAM single point (52 atoms, 12 k-points): 1.9 min on 32 vCPUs (AMD EPYC).", "Our DFT code, DD-RSH-CAM's screened stand-in single point with band energies (52 atoms, 12 k-points, bands at 1 k-point): 6.2 min on 32 vCPUs (Intel Xeon).", "Its runs, timed or not, include those on the perfect crystal, and any on an element, but not those behind its hull of competing phases."]}}